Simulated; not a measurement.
{"formula": "Sr2Ca3Ga4", "space_group": "P2_1/c", "property": "plasma frequency and Fermi velocity", "method": {"name": "r²SCAN", "program": "The DFT code and BoltzTraP2 26.3.1", "known_error": "In our tests on 28 metals, its plasma frequencies missed the measured ones by 13% in the median and were mostly too high, most of all in the magnets Fe and FeSn, at 1.7 and 2.6 times the measured."}, "notes": ["BoltzTraP2 interpolated the bands from 801 irreducible k-points. The sums over the Fermi surface are at 300 K, without spin–orbit coupling. The plasma frequency is Drude's, unscreened. All electrons are taken to have one mean free path λ, which isn't calculated. Correlations that make electrons heavier are left out."], "values": {"plasma_frequency_eV": 1.77, "rms_fermi_velocity_1e5_m_per_s": 2.3, "resistivity_times_mean_free_path_1e-16_ohm_m2": 38.9, "lowest_plasma_frequency_eV": 1.38, "highest_plasma_frequency_eV": 2.02, "resistivity_times_mean_free_path_along_best_axis_1e-16_ohm_m2": 31.3, "resistivity_times_mean_free_path_along_worst_axis_1e-16_ohm_m2": 58.9}, "structure": {"cell": {"a": 8.238, "b": 8.265, "c": 8.298, "beta": 105.68}, "sites": [["Sr", "4e", 0.2979, 0.178, 0.3979], ["Ca", "2a", 0, 0, 0], ["Ca", "4e", 0.2559, 0.6844, 0.2493], ["Ga", "4e", -0.0004, 0.106, 0.6031], ["Ga", "4e", 0.4137, 0.5261, 0.5993]], "relaxed_in": "r²SCAN", "starting_structure": "a calculated one from the Alexandria database"}, "ground_state": {"method": "r²SCAN", "program": "dft", "energy_above_hull_meV_per_atom": 34, "magnetic_order": "none"}, "notes_on_the_results": {"notes": ["The plasma frequency is 2.02 eV at 8° from a, 1.86 along b and 1.38 at 8° from the normal to the ab plane, with a root mean square of 1.77. On their own k-mesh, these sums have 0.69 states per eV and atom at the Fermi level.", "The resistivity times λ is 31.3 × 10⁻¹⁶ Ω m² at 11° from a, 35.6 along b and 58.9 at 11° from the normal to the ab plane, with a harmonic mean of 38.9."]}, "run_times": {"this_property": ["r²SCAN single point with band energies, 7 runs (18 atoms, 90 k-points): from 22 s (bands at 50 k-points) to 91 s (bands at 801 k-points) on 16 vCPUs (AMD EPYC), summing to 6.0 min.", "BoltzTraP2, band interpolation and Boltzmann transport, 4 runs (18 atoms, 12 bands): from 3 s (50 irreducible k-points) to 4 s (801 irreducible k-points) on 4 vCPUs (Intel Xeon), summing to 13 s.", "Together these used 96 vCPU-minutes."]}}